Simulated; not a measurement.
{"material": "amorphous Ge₁₆Sb₁₆Se₆₈", "nominal_atomic_percent": {"Ge": 16.0, "Sb": 16.0, "Se": 68.0}, "how_its_cells_were_made": "A learned potential (a NEP) cooled 6 melts of about 100 atoms (starting temperature 1200 K) at 0.7 K/ps, under 0.3 GPa, and another, PET-MAD, annealed them. VASP, in r²SCAN+rVV10 without spin, then relaxed each glass's atoms and volume at 0 K. The melts were cooled under a load, which was chosen to bring six trial glasses near their measured densities. So fast a quench leaves more disorder than a real glass has, and the composition may really crystallise or unmix.", "cell": "Number 4 of 6. One cell's values scatter about the glass's.", "atoms_in_the_cell": {"Ge": 16, "Sb": 16, "Se": 68}, "structure": {"method": "A learned potential's quench, last relaxed in r²SCAN+rVV10 by our DFT code.", "cubic_cell_side_angstrom": 14.555, "positions_angstrom": {"Ge": [[3.6, 11.81, 2.72], [0.36, 7.74, 6.8], [11.05, 1.03, 5.51], [7.91, 3.87, 2.81], [5.83, 4.53, 5.78], [9.76, 0.99, 1.96], [8.87, 10.24, 10.83], [10.66, 12.13, 6.61], [14.2, 2.76, 4.76], [5.05, 4.58, 2.36], [13.93, 6.98, 0.69], [10.44, 10.43, 4.12], [11.76, 0.8, 13.47], [1.62, 11.07, 11.56], [11.22, 3.72, 12.46], [6.84, 4.04, 10.15]], "Sb": [[7.43, 12.59, 2.18], [1.58, 11.31, 7.45], [0.76, 8.03, 10.03], [4.73, 12.71, 6.98], [4.37, 1.6, 10.24], [1.36, 8.7, 3.58], [10.84, 7.6, 2.08], [5.37, 11.28, 10.35], [0.85, 12.28, 0.02], [0.0, 14.39, 9.51], [7.52, 1.57, 7.28], [10.03, 12.3, 13.18], [7.05, 9.12, 0.6], [0.15, 3.71, 9.57], [9.54, 6.35, 11.36], [4.94, 6.17, 13.74]], "Se": [[4.06, 5.27, 4.41], [8.73, 11.18, 5.61], [4.42, 9.75, 3.73], [9.22, 0.28, 4.18], [4.53, 2.42, 12.75], [11.31, 8.27, 4.54], [13.13, 1.86, 8.71], [7.91, 5.35, 8.44], [3.51, 9.7, 11.27], [1.48, 12.29, 3.76], [0.29, 13.52, 7.05], [5.99, 6.25, 7.44], [1.9, 13.27, 12.22], [1.39, 4.96, 12.71], [8.12, 4.39, 5.12], [8.73, 12.61, 10.92], [12.31, 13.4, 12.28], [13.08, 0.7, 4.38], [11.44, 10.67, 8.35], [0.43, 6.55, 4.79], [6.08, 2.43, 2.46], [7.72, 4.69, 12.22], [5.17, 2.36, 6.6], [0.03, 10.84, 2.52], [11.07, 4.55, 10.23], [0.26, 10.1, 13.2], [6.73, 9.79, 3.18], [3.46, 4.61, 0.67], [10.48, 9.8, 12.52], [5.58, 10.44, 7.9], [2.03, 0.87, 0.57], [12.69, 5.58, 2.09], [2.87, 6.72, 12.19], [12.08, 12.07, 4.72], [9.53, 9.39, 8.72], [12.62, 8.97, 0.76], [14.31, 9.89, 6.07], [6.8, 11.6, 14.4], [7.02, 5.86, 1.81], [9.75, 1.91, 12.83], [13.94, 6.14, 12.94], [13.24, 2.65, 13.11], [9.79, 10.46, 1.88], [7.37, 1.73, 9.94], [1.6, 4.24, 7.41], [12.63, 4.44, 5.4], [7.98, 0.2, 0.64], [5.09, 13.56, 3.17], [2.4, 7.79, 8.06], [10.04, 3.35, 1.97], [4.22, 0.69, 14.32], [0.15, 10.73, 9.62], [3.3, 11.6, 0.4], [1.59, 7.42, 1.33], [0.69, 3.51, 2.72], [1.6, 1.74, 10.57], [10.96, 3.19, 6.49], [1.46, 2.23, 6.25], [2.35, 1.8, 2.75], [10.69, 5.75, 13.63], [4.5, 4.21, 9.98], [10.69, 14.34, 7.53], [3.4, 13.12, 9.18], [7.09, 13.59, 7.6], [6.85, 9.1, 11.22], [4.59, 8.42, 0.38], [11.81, 0.08, 1.19], [13.42, 7.04, 8.52]]}}, "density": {"method": "The volume that VASP's r²SCAN+rVV10 gave after the learned potential's quench.", "known_error": "It was about 4% under the measured density in 32 chalcogenide glasses and films.", "g_per_cm3": 4.57}, "thermal_conductivity": {"method": "Calculated by the harmonic theory of Allen and Feldman, in r²SCAN+rVV10 without spin, by our plane-wave PAW DFT code. That relaxed the cell's atoms again at its volume, to 0.003 eV/Å, and found its force constants by perturbation theory, at 300 eV and Γ. They were interpolated to 4×4×4 wavevectors, with the long-ranged forces of the Born charges. A mode's diffusivity sums its couplings to the others by the heat flux, and we gave that sum's delta function a Gaussian's standard deviation of 0.37 meV, which is four spacings of the lower half of the modes. The modes have Bose–Einstein statistics, and the structure is frozen at every temperature. Anharmonicity, the long free paths of sound waves, any electrons' heat and a film's interfaces are left out.", "known_error": "It usually reads low, and it failed its check on changes. For about 35 chalcogenide glasses and films at room temperature, it gave a median of about 0.75 of the measured value, and 0.6 to 1.15 for eight in ten. Most bulk selenides read about 0.7, as did Ge₂Sb₂Te₅, the best-measured film, while one laboratory's films and two Te-rich glasses mostly read high. It followed the changes among bulk Ge–Ga–Se glasses, but among like tellurides it did worse than assuming none. Other temperatures are unchecked, and many such glasses soften or crystallise below 600 K.", "at_300_k_w_per_m_k": 0.127, "along_x_y_and_z_at_300_k_w_per_m_k": [0.119, 0.119, 0.143], "by_temperature_w_per_m_k": {"100 K": 0.116, "150 K": 0.122, "200 K": 0.125, "250 K": 0.126, "300 K": 0.127, "400 K": 0.128, "500 K": 0.128, "600 K": 0.128}}, "dielectric_response": {"method": "Perturbation theory in r²SCAN+rVV10 by our DFT code, on one shifted k-point, with the ions' part from the harmonic modes at Γ. One soft mode can dominate that part in a cell.", "known_error": "These weren't checked against measurements, and defect levels in a quenched cell's gap can inflate them. In 99 chalcogenide cells the electronic constant was a median 6% above that of a method in VASP, and the static one 9%.", "electronic_dielectric_constant": 7.7, "static_dielectric_constant": 12.5, "mean_born_charges_e": {"Ge": 2.42, "Sb": 2.82, "Se": -1.23}}, "run_times": ["r²SCAN+rVV10 relaxation, perturbation theory with a field and Allen–Feldman sums in our DFT code (100 atoms): 1,278 s on 16 vCPUs (AMD EPYC)."]}